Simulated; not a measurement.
{"material": "amorphous SiO₂/largely crystalline HfO₂ with an oxide layer of 50% Ag and 50% Sn", "family": "dipole layers between amorphous silica and largely crystalline hafnia", "design": {"dopant": "Ag", "codopant": "Sn", "share": 50}, "added_cations_1e14_per_cm2": {"Ag": 3.63, "Sn": 3.63}, "method": "Learned potentials made this structure. NEP89 quenched the two films, and PET-MAD relaxed them, and then, with every mass set to 25 u, melted the middle of the stack at 5000 K, held it at 3200 K for 4.5 ps, cooled it to 1400 K in 9 ps and then to 100 K, and relaxed it. r²SCAN at 500 eV (PAW, Γ point, dipole correction) then relaxed it for up to 12 steps, towards 0.12 eV/Å. Atoms tagged 0 stayed where the potentials put them, and those tagged 2 moved as one body. The undoped stacks' and crystalline oxides' values were calculated beforehand in the DFT code, with the same PAW files. A threshold shift is the vacuum step of a blank, which is the same stack with a layer of HfO₂, less this stack's.", "check_against_measurements": "This method missed its check: for six elements, differences between mean shifts were 0.32 V off, where 0.25 was allowed and predicting no change gives 0.44. That supports a large change's direction, and not its size. The other quantities are unchecked. No measured shift was compared for Ag. No measured shift was compared for Sn.", "limits": "There is no silicon channel, gate metal or fixed charge, and the layer was put at the interface by hand. The potentials have no explicit long-range electrostatics. PET-MAD's energies favour large dipoles more than r²SCAN's do, so it probably exaggerates differences between layers. The slab's free faces can set its gap. The melt's height is fixed by an assumed volume for each oxide, which the added thickness mostly repeats.", "note": "This is one small glass. Its step scatters from glass to glass by 0.6 to 1.2 V, depending on the layer, so only the mean of many is a prediction. A state's shares are as the DFT code divides it among the atoms, and another division would give other shares.", "zero_of_the_shifts": "The blank only adds HfO₂ to HfO₂, which should shift nothing, yet its vacuum step lies 0.26 ± 0.05 V from that of the stack with no layer, for an unknown cause. So the zero of these shifts is unsure by about that much, and those from the blank were mostly more negative than the measured ones.", "threshold_shift_of_all_cells_V": {"mean": -0.548, "standard_error": 0.089, "cells": 108, "mean_from_the_stack_with_no_layer": -0.274}, "r2SCAN": {"vacuum_step_hafnia_less_silica_eV": -1.149, "slab_gap_eV": 2.666, "highest_filled_state_shares": {"O": 0.38, "Si": 0.02, "Hf": 0.01, "Sn": 0.0, "Ag": 0.6}, "lowest_empty_state_shares": {"O": 0.48, "Si": 0.02, "Hf": 0.06, "Sn": 0.12, "Ag": 0.32}, "threshold_shift_V": 0.004, "largest_force_left_eV_per_angstrom": 0.053, "dopants": {"Ag": {"effective_coordination_number": 2.53, "oxygen_bond_angstrom": 2.25, "share_of_its_oxygens_on_Si": 0.5, "share_of_its_oxygens_on_Hf": 0.5}, "Sn": {"effective_coordination_number": 5.1, "oxygen_bond_angstrom": 2.032, "share_of_its_oxygens_on_Si": 0.35, "share_of_its_oxygens_on_Hf": 0.65}}, "Si_O_Si_bridges": 42, "oxygens_on_one_Si": 12, "O_O_bonds": 0}, "structure_from_the_learned_potentials": {"cell_angstrom": [10.5, 10.5, 29.0], "elements": "O O O O O O O O O Si O O Si Si O Si Si Si O O O O O O O Si O O O O O Si O O O O O O O O O O Si Si Si O Si O O O Si O O O Si Si O O Si Si Si O Si O Si Si O O Si O Si Si O Hf O O Hf Hf Hf O O Hf Hf O O O O Hf O O O O Hf Hf Hf Hf Hf O O O O Hf Hf O O O Hf O Hf O O O Hf Hf O O Hf O O Hf O Hf O O O Hf Hf O O O O O O Hf O O O O O O O O O O Sn Ag Ag O O O Sn Sn O O Ag Ag Sn O O O O O", "tags": "011011101101010001010010001001110010000111001101111111010001000001001111211122121221111211221111112221122222122211212222221212211111221222121111111111111111111111", "positions_angstrom": [[2.528, 2.356, 7.839], [0.24, 6.799, 11.83], [9.379, 0.664, 10.455], [9.384, 2.866, 5.566], [2.801, 3.019, 12.117], [0.454, 4.224, 11.644], [8.692, 6.872, 15.161], [5.701, 1.542, 8.224], [4.717, 1.928, 10.732], [2.378, 8.672, 9.593], [9.777, 0.232, 5.836], [8.633, 5.64, 12.42], [1.121, 2.605, 8.613], [9.586, 2.207, 13.505], [4.651, 5.591, 5.296], [5.046, 5.304, 8.45], [5.757, 1.38, 6.611], [9.96, 9.777, 9.808], [10.267, 6.33, 7.651], [8.397, 2.001, 12.46], [6.161, 8.542, 7.954], [0.676, 4.146, 8.456], [4.88, 9.12, 12.74], [8.3, 8.687, 6.284], [2.06, 7.514, 8.437], [2.782, 2.344, 6.22], [3.133, 0.42, 12.144], [6.246, 7.569, 5.511], [6.214, 5.723, 7.418], [9.229, 8.647, 10.662], [1.1, 9.68, 9.705], [9.949, 5.45, 11.432], [2.756, 3.814, 5.532], [6.211, 10.37, 6.137], [7.242, 2.172, 10.19], [10.495, 1.789, 7.771], [9.468, 9.701, 8.29], [2.093, 6.323, 6.127], [4.251, 1.66, 5.998], [3.831, 9.16, 8.99], [1.245, 2.201, 10.159], [5.993, 8.549, 10.468], [6.706, 8.83, 6.457], [8.045, 3.649, 6.152], [3.286, 9.308, 12.456], [4.825, 2.09, 13.486], [3.29, 5.213, 6.115], [7.205, 7.967, 12.722], [0.523, 1.973, 12.773], [4.783, 6.636, 9.324], [3.944, 1.833, 12.177], [5.548, 4.04, 9.388], [7.032, 10.473, 11.751], [9.236, 3.632, 14.169], [1.117, 7.121, 7.166], [8.002, 1.123, 11.177], [1.428, 1.684, 5.571], [7.371, 4.934, 5.324], [9.78, 4.975, 8.418], [1.279, 2.853, 11.636], [6.162, 5.963, 5.813], [6.855, 2.518, 6.176], [9.676, 9.382, 6.719], [8.59, 4.231, 7.592], [10.389, 1.69, 6.14], [5.162, 8.234, 9.163], [3.717, 4.89, 7.645], [0.492, 8.458, 6.474], [6.286, 9.04, 11.961], [9.304, 5.299, 9.929], [5.753, 2.391, 9.599], [8.971, 8.45, 15.494], [3.568, 9.12, 23.704], [5.591, 3.126, 15.065], [8.954, 5.464, 18.11], [5.218, 5.506, 18.05], [1.82, 2.719, 23.274], [1.82, 7.968, 23.271], [6.987, 4.39, 18.282], [7.071, 6.679, 23.64], [3.583, 0.296, 20.054], [3.569, 5.304, 22.173], [5.32, 7.967, 23.272], [1.976, 2.744, 17.892], [10.366, 3.344, 16.408], [3.556, 8.072, 20.023], [7.073, 5.878, 19.922], [0.073, 0.054, 22.173], [8.906, 0.536, 17.782], [9.696, 1.16, 14.75], [0.067, 3.87, 23.697], [5.318, 9.434, 21.884], [1.845, 1.579, 19.499], [3.609, 4.03, 18.039], [6.996, 9.717, 17.91], [1.96, 6.783, 19.426], [3.664, 9.424, 18.524], [8.41, 8.552, 18.804], [0.07, 6.68, 23.64], [3.571, 1.43, 23.646], [1.82, 4.184, 21.882], [5.357, 1.715, 19.538], [5.159, 6.774, 19.591], [8.822, 9.438, 21.88], [1.822, 1.457, 21.692], [8.823, 6.709, 21.686], [8.82, 2.717, 23.267], [0.07, 9.122, 23.698], [8.716, 1.733, 19.631], [7.067, 3.868, 23.693], [5.316, 1.455, 21.686], [7.071, 1.428, 23.637], [9.036, 6.803, 19.582], [7.997, 5.143, 14.502], [5.32, 6.706, 21.688], [5.194, 0.299, 17.977], [5.318, 2.718, 23.267], [8.819, 4.187, 21.879], [8.825, 1.458, 21.684], [0.069, 5.303, 22.172], [1.822, 6.706, 21.688], [7.07, 0.052, 22.171], [10.418, 0.287, 20.004], [3.57, 3.871, 23.699], [2.639, 7.85, 17.748], [7.069, 5.304, 22.172], [3.57, 0.053, 22.177], [0.295, 7.966, 19.406], [6.946, 1.77, 15.656], [2.432, 8.91, 13.74], [3.911, 3.669, 16.002], [1.827, 5.308, 17.98], [1.822, 9.432, 21.88], [8.821, 7.97, 23.268], [7.097, 0.33, 19.869], [3.569, 6.679, 23.644], [0.07, 1.429, 23.643], [5.317, 4.185, 21.877], [3.559, 5.484, 19.99], [7.07, 9.12, 23.697], [2.792, 8.41, 11.157], [0.172, 5.54, 20.038], [3.612, 2.779, 19.715], [10.243, 8.731, 16.499], [8.78, 2.09, 16.277], [2.49, 8.216, 15.711], [1.002, 10.387, 14.438], [8.446, 2.966, 18.03], [0.048, 2.773, 19.635], [6.271, 4.524, 13.736], [0.152, 4.187, 18.195], [9.162, 7.862, 12.461], [5.584, 8.341, 18.397], [1.779, 10.425, 18.199], [1.855, 2.937, 15.406], [6.446, 4.78, 11.521], [10.368, 9.579, 18.311], [5.479, 2.999, 17.962], [7.022, 2.978, 19.968], [9.513, 8.993, 14.023], [7.121, 4.408, 16.158], [7.639, 9.148, 16.118]]}, "structure_after_r2SCAN": {"cell_angstrom": [10.5, 10.5, 29.0], "elements": "O O O O O O O O O Si O O Si Si O Si Si Si O O O O O O O Si O O O O O Si O O O O O O O O O O Si Si Si O Si O O O Si O O O Si Si O O Si Si Si O Si O Si Si O O Si O Si Si O Hf O O Hf Hf Hf O O Hf Hf O O O O Hf O O O O Hf Hf Hf Hf Hf O O O O Hf Hf O O O Hf O Hf O O O Hf Hf O O Hf O O Hf O Hf O O O Hf Hf O O O O O O Hf O O O O O O O O O O Sn Ag Ag O O O Sn Sn O O Ag Ag Sn O O O O O", "tags": "011011101101010001010010001001110010000111001101111111010001000001001111211122121221111211221111112221122222122211212222221212211111221222121111111111111111111111", "positions_angstrom": [[2.528, 2.356, 7.839], [0.322, 6.752, 11.648], [9.427, 0.71, 10.393], [9.384, 2.866, 5.566], [2.88, 2.954, 12.119], [0.536, 4.161, 11.644], [8.903, 6.586, 15.278], [5.701, 1.542, 8.224], [4.776, 1.892, 10.717], [2.402, 8.654, 9.603], [9.777, 0.232, 5.836], [8.78, 5.595, 12.474], [1.121, 2.605, 8.613], [9.701, 2.072, 13.447], [4.651, 5.591, 5.296], [5.046, 5.304, 8.45], [5.757, 1.38, 6.611], [10.011, 9.808, 9.79], [10.267, 6.33, 7.651], [8.473, 2.017, 12.417], [6.161, 8.542, 7.954], [0.676, 4.146, 8.456], [4.977, 9.102, 12.673], [8.3, 8.687, 6.284], [2.06, 7.514, 8.437], [2.782, 2.344, 6.22], [3.182, 0.356, 12.1], [6.246, 7.569, 5.511], [6.214, 5.723, 7.418], [9.298, 8.703, 10.686], [1.147, 9.696, 9.683], [10.032, 5.376, 11.404], [2.756, 3.814, 5.532], [6.211, 10.37, 6.137], [7.29, 2.223, 10.155], [10.495, 1.789, 7.771], [9.468, 9.701, 8.29], [2.093, 6.323, 6.127], [4.251, 1.66, 5.998], [3.866, 9.149, 9.033], [1.316, 2.174, 10.134], [6.097, 8.467, 10.452], [6.706, 8.83, 6.457], [8.045, 3.649, 6.152], [3.375, 9.257, 12.44], [4.921, 1.948, 13.451], [3.29, 5.213, 6.115], [7.342, 8.031, 12.722], [0.607, 1.835, 12.68], [4.775, 6.628, 9.324], [4.01, 1.757, 12.156], [5.547, 4.038, 9.38], [7.075, 10.498, 11.651], [9.498, 3.478, 14.196], [1.117, 7.121, 7.166], [8.054, 1.159, 11.124], [1.428, 1.684, 5.571], [7.371, 4.934, 5.324], [9.78, 4.975, 8.418], [1.362, 2.791, 11.622], [6.162, 5.963, 5.813], [6.855, 2.518, 6.176], [9.676, 9.382, 6.719], [8.59, 4.231, 7.592], [10.389, 1.69, 6.14], [5.195, 8.214, 9.18], [3.717, 4.89, 7.645], [0.492, 8.458, 6.474], [6.394, 9.042, 11.916], [9.301, 5.22, 9.942], [5.784, 2.399, 9.586], [9.259, 8.149, 15.508], [3.877, 8.71, 23.67], [5.803, 2.877, 15.039], [9.285, 4.989, 18.09], [5.5, 5.137, 18.024], [2.128, 2.31, 23.24], [2.129, 7.558, 23.237], [7.265, 4.005, 18.247], [7.38, 6.269, 23.606], [3.89, -0.109, 20.021], [3.877, 4.894, 22.139], [5.628, 7.558, 23.238], [2.251, 2.396, 17.913], [10.652, 2.748, 16.404], [3.848, 7.67, 19.983], [7.382, 5.485, 19.872], [0.382, -0.355, 22.139], [9.215, 0.141, 17.77], [9.749, 0.876, 14.554], [0.376, 3.46, 23.663], [5.627, 9.025, 21.85], [2.144, 1.179, 19.488], [3.91, 3.67, 18.06], [7.292, 9.315, 17.931], [2.246, 6.388, 19.389], [3.973, 9.024, 18.488], [8.716, 8.114, 18.764], [0.379, 6.271, 23.606], [3.88, 1.02, 23.612], [2.129, 3.774, 21.848], [5.649, 1.322, 19.516], [5.457, 6.383, 19.563], [9.131, 9.029, 21.846], [2.131, 1.047, 21.658], [9.132, 6.3, 21.652], [9.128, 2.308, 23.233], [0.379, 8.712, 23.664], [8.998, 1.359, 19.599], [7.376, 3.458, 23.659], [5.625, 1.046, 21.652], [7.38, 1.019, 23.603], [9.346, 6.366, 19.548], [8.196, 4.918, 14.524], [5.628, 6.297, 21.654], [5.51, -0.089, 17.955], [5.627, 2.308, 23.233], [9.128, 3.777, 21.845], [9.134, 1.049, 21.65], [0.378, 4.894, 22.138], [2.131, 6.296, 21.654], [7.379, -0.358, 22.137], [10.724, -0.111, 19.981], [3.878, 3.461, 23.665], [2.93, 7.476, 17.705], [7.378, 4.894, 22.138], [3.878, -0.357, 22.143], [0.589, 7.566, 19.366], [7.149, 1.498, 15.541], [2.606, 8.856, 13.777], [4.142, 3.352, 16.023], [2.097, 4.943, 17.92], [2.131, 9.022, 21.846], [9.13, 7.561, 23.234], [7.406, -0.079, 19.841], [3.878, 6.269, 23.61], [0.379, 1.019, 23.609], [5.626, 3.775, 21.843], [3.85, 5.08, 19.944], [7.379, 8.71, 23.663], [2.804, 8.365, 11.168], [0.492, 5.145, 20.013], [3.902, 2.372, 19.708], [10.56, 8.417, 16.474], [8.981, 1.624, 16.237], [2.72, 8.002, 15.692], [1.149, 10.269, 14.476], [8.612, 2.511, 17.954], [0.307, 2.38, 19.58], [6.462, 4.323, 13.743], [0.483, 3.748, 18.107], [9.267, 7.771, 12.398], [5.886, 7.944, 18.38], [2.08, 10.046, 18.18], [2.164, 2.364, 15.417], [6.434, 4.632, 11.58], [10.674, 9.196, 18.3], [5.745, 2.624, 17.96], [7.318, 2.586, 19.969], [9.808, 8.66, 14.042], [7.322, 4.119, 16.147], [7.948, 8.904, 16.104]]}, "run_times": ["melt and quench of 2 cells with the learned potential PET-MAD, 64 runs (162 atoms): 2,588 to 4,811 s each on 4 vCPUs (AMD EPYC, Intel Xeon).", "r²SCAN relaxation, 127 runs (162 atoms): 123 to 1,212 s each on 16 vCPUs (AMD EPYC, Intel Xeon).", "HSE06 single point, 3 runs (162 atoms): 427 to 565 s each on 16 vCPUs (AMD EPYC)."]}